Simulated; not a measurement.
{"formula": "Y2Pd2In", "space_group": "Cmmm", "property": "plasma frequency and Fermi velocity", "method": {"name": "r²SCAN", "program": "The DFT code and BoltzTraP2 26.3.1", "known_error": "In our tests on 28 metals, its plasma frequencies missed the measured ones by 13% in the median and were mostly too high, most of all in the magnets Fe and FeSn, at 1.7 and 2.6 times the measured."}, "notes": ["BoltzTraP2 interpolated the bands from 791 irreducible k-points. The sums over the Fermi surface are at 300 K, without spin–orbit coupling. The plasma frequency is Drude's, unscreened. All electrons are taken to have one mean free path λ, which isn't calculated. Correlations that make electrons heavier are left out."], "caution": "The crystal's structure or ground state is in some doubt; see the notes after the results.", "values": {"plasma_frequency_eV": 4.27, "rms_fermi_velocity_1e5_m_per_s": 5.86, "resistivity_times_mean_free_path_1e-16_ohm_m2": 16.8, "lowest_plasma_frequency_eV": 2.85, "highest_plasma_frequency_eV": 5.19, "resistivity_times_mean_free_path_along_best_axis_1e-16_ohm_m2": 12.0, "resistivity_times_mean_free_path_along_worst_axis_1e-16_ohm_m2": 29.6}, "structure": {"cell": {"a": 4.134, "b": 14.85, "c": 3.668}, "sites": [["Y", "4i", 0, 0.1341, 0], ["Pd", "4j", 0, 0.3112, 0.5], ["In", "2c", 0.5, 0, 0.5]], "relaxed_in": "r²SCAN", "starting_structure": "a calculated one from the Alexandria database"}, "ground_state": {"method": "r²SCAN", "program": "dft", "energy_above_hull_meV_per_atom": 26, "magnetic_order": "none"}, "notes_on_the_results": {"notes": ["The plasma frequency is 5.19 eV along a, 4.41 along c and 2.85 along b, with a root mean square of 4.27. On their own k-mesh, these sums have 0.46 states per eV and atom at the Fermi level.", "The resistivity times λ is 12.0 × 10⁻¹⁶ Ω m² along a, 16.3 along c and 29.6 along b, with a harmonic mean of 16.8.", "The remaining notes are on the crystal's structure and ground state.", "The crystal lies 26 meV per atom above another structure of this formula, one from the Materials Project in space group P4/mbm."]}, "run_times": {"this_property": ["r²SCAN single point with band energies, 4 runs (5 atoms, 384 k-points): from 10 s (bands at 132 k-points) to 45 s (bands at 320 k-points) on 4 vCPUs, summing to 85 s.", "r²SCAN single point with band energies (5 atoms, 384 k-points, bands at 791 k-points): 16 s on 16 vCPUs (Intel Xeon).", "BoltzTraP2, band interpolation and Boltzmann transport, 3 runs (5 atoms, 6 bands): from 6 s (132 irreducible k-points) to 12 s (791 irreducible k-points) on 4 vCPUs (AMD EPYC), summing to 25 s.", "Together these used 12 vCPU-minutes."]}}